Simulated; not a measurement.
{"formula": "Ti4Al2ON", "space_group": "P-3m1", "property": "relaxed structure and formation energy", "method": {"name": "r²SCAN", "program": "dft", "known_error": "On compounds other than oxides and halides in our tests, it missed measured formation enthalpies by 0.06 eV per atom and volumes by 1.6% on average. Its competing phases and elements may have used any of our builds. Put on one zero, their energies agreed within 0.13 meV per atom in nine of ten, but about one magnetic run in fifty ended in another state."}, "notes": ["A learned potential took the relaxation's first steps, and DFT finished it. No distortion of lower symmetry was looked for, except any that an order of spins or orbitals brings, so the crystal may be unstable against one.", "The hull is built from a list of measured and predicted phases of these elements, in the same method. Most of those were relaxed by a learned potential and then loosely by DFT, which in a few left the potential's cell as it was.", "In our tests the cohesive energies of 22 transition metals missed by 0.4 eV per atom on average, and a compound carries its elements' errors in proportion.", "The states at the Fermi level are averaged over about 0.1 eV.", "A label such as Ti1 counts that element's sites, in the structure's order.", "Our list of phases has no other structure of this formula, so none was compared."], "values": {"formation_energy_eV_per_atom": -1.439, "energy_above_hull_meV_per_atom": 38, "cohesive_energy_eV_per_atom": 5.63, "band_gap_eV": 0.0, "states_at_fermi_level_per_eV_per_atom": 0.61, "unenhanced_sommerfeld_coefficient_mJ_per_K2_per_mol_of_atoms": 1.44, "density_g_per_cm3": 4.41, "volume_Å3_per_atom": 12.95, "magnetic_order": "none", "dimensions_of_bonding": 3, "is_polar": false, "nearest_neighbours_Å": {"Ti–N": 2.07, "Ti–O": 2.14, "Ti–Al": 2.77}, "neighbours": {"Ti1": "3 O at 2.14 Å, 3 Al at 2.77 Å and 9 Ti (6 at 2.94 and 3 at 3.11 Å)", "Ti2": "3 N at 2.07 Å, 3 Al at 2.82 Å and 9 Ti (3 at 2.90 and 6 at 2.94 Å)", "Al": "6 Ti (3 at 2.77 and 3 at 2.82 Å) and 6 Al at 2.94 Å [anticuboctahedron]", "O": "6 Ti at 2.14 Å [OTi₆ octahedron, angles 87 to 93°]", "N": "6 Ti at 2.07 Å [NTi₆ octahedron]"}, "lowest_mixture_of_other_formulas": [{"formula": "Ti2AlN", "space_group": "P6_3/mmc", "share_of_atoms": 0.5, "formation_energy_eV_per_atom": -1.288, "structure_is_from": "the Materials Project"}, {"formula": "Ti3Al2O", "space_group": "P4_132", "share_of_atoms": 0.375, "formation_energy_eV_per_atom": -1.285, "structure_is_from": "Alexandria"}, {"formula": "TiO", "space_group": "P-62m", "share_of_atoms": 0.125, "formation_energy_eV_per_atom": -2.804, "structure_is_from": "the Materials Project"}], "energy_above_that_mixture_meV_per_atom": 38}, "structure": {"cell": {"a": 2.94, "c": 13.845}, "sites": [["Ti", "2d", "1/3", "2/3", 0.0939], ["Ti", "2d", "1/3", "2/3", 0.415], ["Al", "2d", "1/3", "2/3", 0.7481], ["O", "1a", 0, 0, 0], ["N", "1b", 0, 0, 0.5]], "relaxed_in": "r²SCAN", "before_relaxation": {"source": "a calculated one, made by putting other elements into a structure from the Materials Project or the Crystallography Open Database and relaxing it with the learned potential PET-OMat", "space_group": "P-3m1", "cell": {"a": 2.971, "c": 13.774}, "sites": [["Ti", "2d", "1/3", "2/3", 0.093], ["Ti", "2d", "1/3", "2/3", 0.4146], ["Al", "2d", "1/3", "2/3", 0.7486], ["O", "1a", 0, 0, 0], ["N", "1b", 0, 0, 0.5]]}}, "notes_on_the_results": {"notes": ["Through its 3 O, Ti1 shares edges with 3 Ti, and corners with 9 Ti (Ti–O–Ti 87 to 180°). Through its 3 N, Ti2 shares edges with 3 Ti, and corners with 9 Ti (Ti–N–Ti 91 to 180°). That count leaves out Al.", "The formation energy is relative to ω-Ti (lower in r²SCAN than its usual form), fcc Al, O₂ molecules and N₂ molecules.", "No lower state came from starting with parallel or opposed spins."]}, "run_times": {"relaxation_and_ground_state": ["The learned potential PET-MAD, first guess at the structure, which DFT may not use (8 atoms): 10 s on 4 vCPUs (Intel Xeon).", "r²SCAN single point, 8 runs: from 6 s (8 atoms, 288 k-points, light settings) to 19 s (16 atoms, 144 k-points, spin-polarised, light settings) on 4 vCPUs (AMD EPYC), summing to 84 s.", "r²SCAN single point, 2 runs (16 atoms, 144 k-points, spin-polarised, light settings): 14 to 17 s each on 16 vCPUs (AMD EPYC).", "r²SCAN relaxation (8 atoms, 441 k-points, 7 steps): 9 s on 16 vCPUs (AMD EPYC).", "r²SCAN single point with band energies (8 atoms, 441 k-points, bands at 259 k-points): 7 s on 16 vCPUs (AMD EPYC).", "Together these used 19 vCPU-minutes."]}}